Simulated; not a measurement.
{"formula": "K2PtAs2", "space_group": "Cmcm", "property": "quasiparticle band gap", "method": {"name": "G₀W₀ from HSE06 with the DFT code's correction for the incomplete basis, without phonons or spin–orbit coupling, but for the values that name the coupling", "program": "The DFT code, with the basis correction from", "known_error": "In our tests on 16 compounds of Ru, Pd, Os or Pt, G₀W₀ from HSE06 with the basis correction and the self-energy's diagonal alone missed 11 measured band gaps by 0.3 eV on average (by 53% in the median) and by 0.7 at worst, and was too wide in 10 and too narrow in 1. It lay from 0.14 eV above to 1.04 eV above the 5 measured optical gaps, which excitons can lower, and differed from them by 27% in the median. Spin–orbit coupling was included in 3 of those tests."}, "notes": ["For the gap with spin–orbit coupling, each band edge is moved as the coupling moves it in r²SCAN.", "Coordinates of k are in the reciprocal axes of the conventional cell."], "caution": "Some of these results are doubtful; see the notes after them.", "structure": {"cell": {"a": 6.339, "b": 14.304, "c": 6.02}, "sites": [["K", "4c", 0, 0.203, 0.25], ["K", "4c", 0, 0.5806, 0.25], ["Pt", "4a", 0, 0, 0], ["As", "8g", 0.1913, 0.888, 0.25]], "relaxed_in": "r²SCAN+rVV10", "starting_structure": "a calculated one from the Materials Project"}, "values": {"band_gap_eV": 1.16, "gap_type": "direct, or nearly so", "valence_top_at": "near k = (0.49, 0.01, 0)", "conduction_bottom_at": "near k = (0.49, 0.01, 0)", "least_direct_gap_eV": 1.16, "numerical_error_eV": 0.27, "quasiparticle_weight_at_valence_top": 0.75, "quasiparticle_weight_at_conduction_bottom": 0.78, "gap_between_the_same_states_in_HSE06_eV": 0.87, "gap_between_the_same_states_with_bare_exchange_eV": 6.4, "band_gap_with_spin_orbit_eV": 1.17, "gap_type_with_spin_orbit": "indirect, but nearly direct", "valence_top_with_spin_orbit_at": "zone-boundary point k = (0, 1, 0)", "least_direct_gap_with_spin_orbit_eV": 1.19}, "ground_state": {"method": "r²SCAN+rVV10", "program": "dft", "energy_above_hull_meV_per_atom": 8, "band_gap_eV": 0.29, "band_gap_with_spin_orbit_eV": 0.32, "magnetic_order": "none"}, "notes_on_the_results": {"notes": ["Other k-points, in another valley or along a flat band, lie so near an edge in energy that whether the gap is direct is too close to tell. Taken at face value, the valence band is 0.02 eV lower at the zone-boundary point k = (0, 1, 0) than at a point near k = (0.49, 0.01, 0).", "In r²SCAN+rVV10 the conduction-band bottom lies elsewhere, at a point near k = (0.52, 0.07, 0.31). G₀W₀ puts the band there 0.06 eV above its own bottom.", "On 64 k-points, with the screening and the empty bands cut off at 100 eV, G₀W₀'s gap is an unconverged 0.59 eV between the final edge states. Extrapolating the mesh, from 27 and 64 points, changes that by −0.07 eV. The DFT code's own correction for the incomplete basis, taken from two further runs on that finer mesh, one without it and one with it and with the program's own choice of bands and screening cutoff, changes it by +0.64 eV. An edge lies between the mesh's points, where the correction is interpolated. The numerical error is about ±0.27 eV, mostly from the basis. The basis's share of that error isn't measured for this crystal, but is taken as 40% of the correction, and at least 0.25 eV.", "The compact d levels of Pt converge very slowly with the basis in GW, so where they form a band edge, the gap rests on the DFT code's correction for that basis, and may be off by a few tenths of an eV. Its accuracy isn't established for Pt, where the error may be larger.", "With the coupling, r²SCAN's least direct gap is 0.39 eV. Its bands are taken not to be inverted, since the states on the gap's two sides don't exchange their weights on the elements.", "As is usual, this G₀W₀ takes only the self-energy's diagonal, and linearises the quasiparticle equation. The weights Z are from the runs without the basis correction.", "The DFT code gives the quasiparticle levels and their correction for the basis, and our own scripts extrapolate them in k-points and interpolate them onto a denser mesh of k-points."]}, "run_times": {"this_property": ["G₀W₀@HSE06 quasiparticle energies with their ground state (10 atoms, 3×3×3 k-mesh, 686 bands, 100 eV screening cutoff): 45 s on 16 vCPUs (Intel Xeon).", "G₀W₀@HSE06 quasiparticle energies with their ground state (10 atoms, 64 k-points, 686 bands, 100 eV screening cutoff): 76 s on 60 vCPUs (Intel Xeon).", "r²SCAN+rVV10 single point with band energies, 2 runs (10 atoms, 96 k-points): 19 s (bands at 4 k-points) and 26 s (bands at 19 k-points) on 4 vCPUs (Intel Xeon).", "G₀W₀@HSE06 quasiparticle energies without the basis correction, with their ground state (10 atoms, 64 k-points, 686 bands, 100 eV screening cutoff): 19 min on 4 vCPUs (Intel Xeon).", "G₀W₀@HSE06 quasiparticle energies with the basis correction, with their ground state (10 atoms, 64 k-points, 416 bands, 100 eV screening cutoff): 9.5 min on 4 vCPUs (Intel Xeon).", "r²SCAN single point, 2 runs (10 atoms): 13 s (36 k-points) and 30 s (144 k-points) on 4 vCPUs (AMD EPYC).", "r²SCAN single point with band energies (10 atoms, 96 k-points, bands at 98 k-points): 10 s on 16 vCPUs (AMD EPYC).", "r²SCAN single point with band energies, 3 runs (10 atoms, 96 k-points): from 21 s (bands at 10 k-points) to 30 s (bands at 45 k-points) on 4 vCPUs (AMD EPYC), summing to 79 s.", "r²SCAN+SOC single point with band energies, 2 runs (10 atoms, 75 k-points): 13 s (with a search for the band edges over many further k-points) and 14 s (bands at 9 k-points) on 16 vCPUs (Intel Xeon).", "r²SCAN single point with band energies, 2 runs (10 atoms): 17 s (75 k-points, bands at 9 k-points) and 20 s (96 k-points, bands at 4 k-points) on 4 vCPUs (Intel Xeon).", "Together these used 3.7 vCPU-hours."]}}